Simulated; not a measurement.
{"formula": "Sr2Ir2InSi", "space_group": "P4mm", "property": "optical response and colour of a metal", "method": {"name": "r²SCAN", "program": "dft", "known_error": "In our tests on 21 metals, its reflectance near 633 nm missed the measured one by 4 percentage points in the median, but by 19 to 28 in copper, TiN and AuAl₂, and in an earlier test by 38 in VN."}, "notes": ["The spectrum is that of independent particles, without local fields or spin–orbit coupling. The free electrons' damping isn't calculated, but taken as 0.1 eV. The transitions between bands are smeared by 0.1 eV, and their lifetimes, which would smooth peaks and dips, are left out.", "A reflectance is a flat surface's at normal incidence, and the colour is that of its mirror reflection in daylight. They and ε are means over polarisations. The film is free-standing and has that mean ε, and the sunlight is AM1.5G. The sphere is far smaller than the wavelength, and a value for a range is a mean over photon energy. The dip is the lowest clear local minimum from 390 to 750 nm, and its place is only rough.", "The lowest plasmon is taken as the first energy at which ε₁ rises through zero with an ε₂ under 2, or under 5 if that zero is sharp. The strongest peak of energy loss can lie far higher."], "values": {"unscreened_plasma_energy_of_free_electrons_eV": 3.01, "polarisation_of_plasmon_and_onset": "none, as they are those of the mean ε", "lowest_plasmon_eV": 0.65, "interband_onset_eV": null, "width_of_clear_window_above_plasmon_eV": 0.0, "reflectance_percent": {"450 nm": 39, "550 nm": 49, "633 nm": 48, "650 nm": 49}, "permittivity_at_633_nm": {"ε1": 1.7, "ε2": 14}, "dip_in_reflectance": {"wavelength_nm": 410, "reflectance_percent": 37}, "interband_ε2": {"0.5 eV": 3.1, "0.75 eV": 2.9, "1 eV": 11, "1.25 eV": 28, "1.5 eV": 26, "2 eV": 14, "3 eV": 9.1, "5 eV": 4.6}, "colour_CIELAB": {"L*": 74, "a*": -2, "b*": 9, "C*": 9}, "sunlight_absorbed_by_an_opaque_piece_percent": 52, "daylight_through_a_10_nm_film_percent": 32, "width_of_hyperbolic_range_eV": 0.03, "absorption_of_a_small_sphere_in_water_um2_per_um3": {"400 to 700 nm": 20, "700 to 1350 nm": 4.7}, "mean_interband_ε2_from_800_to_2500_nm": 15}, "structure": {"cell": {"a": 4.348, "c": 7.723}, "sites": [["Sr", "1a", 0, 0, 0], ["Sr", "1b", 0.5, 0.5, 0.3716], ["Ir", "2c", 0.5, 0, 0.7032], ["In", "1a", 0, 0, 0.4921], ["Si", "1b", 0.5, 0.5, 0.8351]], "relaxed_in": "r²SCAN", "starting_structure": "a calculated one from the Open Quantum Materials Database"}, "ground_state": {"method": "r²SCAN", "program": "dft", "energy_above_hull_meV_per_atom": 71, "magnetic_order": "none"}, "notes_on_the_results": {"notes": ["With the transitions between bands, the lowest plasmon lies at 0.65 eV, where the mean ε₁ rises through zero and ε₂, with the free electrons' part, is 4.2. With such a loss a zero counts only if its width is under a fifth of its energy, and this one's width is 0.08 eV, which depends on the assumed damping. By axis, the lowest plasmons are: 0.62 eV across c and 0.74 eV along c.", "Up to 8 eV, the mean ε₂ of the transitions between bands has a local peak of 31 at 1.4 eV. It is already over 1 at 0.3 eV, the lowest energy that is looked at, so no onset is given. It is over 1 at the plasmon, so no clear window, in which it would stay under 1, opens there.", "At 633 nm, by axis, ε is 3.9 + 17i across c and −2.6 + 9.2i along c.", "The absorption of a small sphere of it in water has no strong, clear peak between 0.5 and 5 eV, but rises to 62 μm² per μm³ by 5 eV. The sphere's plasmon needs ε₁ near −3.5 and a small ε₂.", "From 3.12 eV to 4.91 eV, ε₁ is negative for one polarisation and positive for another, and that is the widest of several such stretches. But to count as hyperbolic it has to be larger in size than ε₂ in both, and no such range is 0.05 eV wide. Within that stretch it comes nearest at 3.63 eV, where ε is −4.7 + 7.5i across c and 4.5 + 7.2i along c."]}, "run_times": {"this_property": ["r²SCAN single point with independent-particle optics (6 atoms, 392 k-points, 196-point k-mesh for the optics, 99 bands, k·p interpolation between the k-points): 72 s on 4 vCPUs (AMD EPYC)."]}}